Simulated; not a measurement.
{"material": "RhBi on GaN(0001)", "family": "contacts to nitride semiconductors", "design": {"semiconductor": "GaN", "face": "(0001)", "contact": "RhBi"}, "name": "RhBi on GaN(0001)", "semiconductor": "GaN", "semiconductor_face": "(0001)", "contact": "RhBi", "contact_structure": "relaxed from COD 9008914", "contact_space_group": "P6_3/mmc", "spin": "none, so any magnetic order is left out", "terminating_element": null, "segregated_element": null, "method": "Periodic cells of alternating semiconductor and contact, each with two interfaces and its own orientation of the contact, which takes the strain. The learned potential PET-MAD chose each cell's endings and arrangement. Our DFT code then relaxed all but the semiconductor's middle in r²SCAN (PAW, 480 eV). A barrier joins r²SCAN's Fermi level to the bulk's HSE06 band edges through the electrostatic potential in that middle, with spin–orbit coupling in the valence edge. It is the named face's, and the interface energy is the mean of that face's and the opposite one's. The interface energy is against the bulk semiconductor and the strained contact, whose strain energy is the learned potential's, at the chemical potentials given, which are in the middle of any range that is left free, and against the pure element for any added atoms. That with no reservoir has each cell at the potentials that favour it least, of those that the two crystals allow. A relaxation has settled once its forces are under 0.12 eV/Å and the next step promises under 0.03 eV, or once they are under 0.35 eV/Å and two steps have gained under 0.03 eV.", "check_against_measurements": {"summary": "This method failed its comparison with measurements on such contacts. Against published electron barriers of 13 contacts on GaN and AlN, it was 1.16 eV off (root mean square), though studies of n-type and p-type layers differ by more than that among themselves. Within one study, the difference between two contacts was 1.00 eV off, which is worse than the 0.42 eV of predicting none. AlGaN₂, BN, most compounds and interface energies are unchecked. That comparison came before the search was made to favour stoichiometric faces, and a rerun of most of its cases was still worse than predicting none. The calculated gaps of GaN and AlN are 3.15 and 5.61 eV, against a measured 3.43 (Liu et al., MRS Proceedings) and 6.02 (Physical Review B 82, 075208, 2010). So these values are this method's, and aren't known to be a real contact's.", "properties": {}}, "notes": ["on this polar face the barrier is rough, as the potential's slope in the semiconductor's middle is followed in a straight line to the face", "every interface is clean and at 0 K; the search lets the outer 3 to 4 Å of each crystal mix, which for a reactive metal can take up most or all of the contact, as that may be only 11 Å thick", "the search is short and can miss the lowest arrangement, and the barriers have no image lowering or band bending", "the k-mesh is shifted to leave out the zone's centre, so states at a band's very edge aren't sampled; a negative barrier means that the Fermi level lies in the band, and its size is rough", "VASP supplied the band edges' small steps from the k-mesh to the true extrema, and the spin–orbit shift", "in choosing the cells, any more or less N than a stoichiometric face has was priced at whichever end of the semiconductor's range of chemical potentials favours it least", "the search could add or remove outer atoms, so the element that meets the contact needn't be the one that usually ends this face"], "electron_barrier_eV": 0.66, "hole_barrier_eV": 2.5, "hse06_band_gap_eV": 3.15, "interface_energy_J_per_m2": 1.66, "interface_energy_with_no_reservoir_J_per_m2": 1.84, "values_are": "means over the cells", "cells_without_a_result": 0, "barrier_standard_error_eV": 0.21, "barrier_standard_error_is": "from these cells' scatter", "chemical_potentials_against_the_elements_eV": {"Ga": -0.65, "N": -0.65, "Rh": -0.19, "Bi": -0.19}, "cells": [{"contact_face": "(0001)", "contact_strains_percent": [2.1, 2.1], "area_angstrom2": 61.6, "formula": "Bi20Ga63N63Rh19", "electron_barrier_eV": 0.87, "hole_barrier_eV": 2.28, "interface_energy_J_per_m2": 1.7, "rough_electron_barrier_at_the_opposite_face_eV": 2.11, "k_mesh": [4, 4, 1], "largest_force_eV_per_angstrom": 0.097, "relaxation_settled": true, "thickest_mixed_layer_angstrom": 0.0, "contact_atoms": 39, "contact_atoms_over_3.6_angstrom_from_the_semiconductors": 28, "structure_from_the_learned_potential": {"lattice_angstrom": [[-1.594, 8.284, 0.0], [-6.377, -5.523, 0.0], [-2.423, 2.29, 37.657]], "species": ["Bi", "Bi", "Bi", "Bi", "Rh", "Rh", "Rh", "Rh", "Bi", "Bi", "Bi", "Bi", "Rh", "N", "N", "N", "N", "N", "N", "N", "Ga", "Ga", "Ga", "Ga", "Ga", "Ga", "Ga", "N", "N", "N", "N", "N", "N", "N", "Ga", "Ga", "Ga", "Ga", "Ga", "Ga", "Ga", "N", "N", "N", "N", "N", "N", "N", "Ga", "Ga", "Ga", "Ga", "Ga", "Ga", "Ga", "N", "N", "N", "N", "N", "N", "N", "Ga", "Ga", "Ga", "Ga", "Ga", "Ga", "Ga", "N", "N", "N", "N", "N", "N", "N", "Ga", "Ga", "Ga", "Ga", "Ga", "Ga", "Ga", "N", "N", "N", "N", "N", "N", "N", "Ga", "Ga", "Ga", "Ga", "Ga", "Ga", "Ga", "N", "N", "N", "N", "N", "N", "N", "Ga", "Ga", "Ga", "Ga", "Ga", "Ga", "Ga", "N", "N", "N", "N", "N", "N", "N", "Ga", "Ga", "Ga", "Ga", "Ga", "Ga", "Ga", "N", "N", "N", "N", "N", "N", "N", "Ga", "Ga", "Ga", "Ga", "Ga", "Ga", "Ga", "Rh", "Rh", "Bi", "Bi", "Bi", "Bi", "Rh", "Rh", "Rh", "Rh", "Bi", "Bi", "Bi", "Bi", "Rh", "Rh", "Rh", "Rh", "Bi", "Bi", "Bi", "Bi", "Rh", "Rh", "Rh", "Rh"], "cartesian_positions_angstrom": [[-6.352, 0.007, -15.673], [-5.609, -4.132, -15.696], [-3.143, 2.724, -15.693], [-2.342, -1.329, -15.69], [-4.767, 4.609, -14.355], [-0.828, 3.173, -14.243], [-3.892, 0.459, -14.25], [-1.595, 7.446, -14.251], [-1.57, 0.936, -12.75], [-2.613, 5.257, -12.905], [-5.293, 2.42, -12.905], [-4.808, -2.132, -12.901], [-6.36, 0.005, -12.824], [-4.818, 2.742, -10.677], [-3.147, 5.5, -10.679], [-4.777, -2.717, -10.675], [-6.374, -0.001, -10.683], [-1.607, 2.702, -10.645], [-3.133, 0.014, -10.64], [-0.04, 0.043, -10.647], [-4.778, 4.603, -10.106], [-3.188, 1.826, -10.038], [-1.581, -0.914, -10.039], [-6.383, -3.673, -10.035], [-1.55, 4.533, -10.057], [-6.454, 1.84, -10.058], [-4.741, -0.85, -10.052], [-4.78, 4.603, -8.135], [-1.585, 4.595, -8.094], [-4.778, -0.91, -8.09], [-6.385, 1.84, -8.095], [-3.2, 1.848, -8.07], [-6.362, -3.672, -8.069], [-1.59, -0.935, -8.07], [-0.001, 0.003, -7.46], [-3.182, 0.003, -7.461], [-1.593, 2.758, -7.46], [-3.184, 5.512, -7.469], [-4.792, 2.767, -7.47], [-4.771, -2.753, -7.468], [-6.376, 0.001, -7.461], [-4.776, -2.759, -5.509], [-6.376, 0.0, -5.504], [-3.188, 0.002, -5.502], [-4.787, 2.764, -5.51], [0.0, -0.001, -5.501], [-1.591, 2.761, -5.501], [-3.188, 5.517, -5.51], [-6.373, -3.681, -4.874], [-1.593, 4.601, -4.872], [-4.78, -0.919, -4.872], [-6.377, 1.842, -4.872], [-1.594, -0.922, -4.875], [-3.188, 1.844, -4.875], [-4.781, 4.602, -4.871], [-6.377, -3.682, -2.917], [-1.594, 4.602, -2.917], [-4.783, -0.92, -2.917], [-6.377, 1.841, -2.917], [-1.594, -0.92, -2.917], [-3.188, 1.841, -2.917], [-4.783, 4.602, -2.917], [-4.783, -2.761, -2.277], [-6.377, 0.0, -2.277], [-3.188, 0.0, -2.277], [-4.783, 2.761, -2.277], [0.0, 0.0, -2.277], [-1.594, 2.761, -2.277], [-3.188, 5.522, -2.277], [-4.783, -2.761, -0.32], [-6.377, 0.0, -0.32], [-3.188, 0.0, -0.32], [-4.783, 2.761, -0.32], [0.0, 0.0, -0.32], [-1.594, 2.761, -0.32], [-3.188, 5.522, -0.32], [-6.377, -3.682, 0.32], [-1.594, 4.602, 0.32], [-4.783, -0.92, 0.32], [-6.377, 1.841, 0.32], [-1.594, -0.92, 0.32], [-3.188, 1.841, 0.32], [-4.783, 4.602, 0.32], [-6.377, -3.682, 2.277], [-1.594, 4.602, 2.277], [-4.783, -0.92, 2.277], [-6.377, 1.841, 2.277], [-1.594, -0.92, 2.277], [-3.188, 1.841, 2.277], [-4.783, 4.602, 2.277], [-4.783, -2.761, 2.917], [-6.377, 0.0, 2.917], [-3.188, 0.0, 2.917], [-4.783, 2.761, 2.917], [0.0, 0.0, 2.917], [-1.594, 2.761, 2.917], [-3.188, 5.522, 2.917], [-4.793, -2.762, 4.878], [-6.38, -0.003, 4.879], [-3.187, -0.002, 4.879], [-4.784, 2.763, 4.878], [0.003, 0.008, 4.878], [-1.59, 2.752, 4.878], [-3.19, 5.522, 4.885], [-6.378, -3.682, 5.527], [-1.593, 4.588, 5.496], [-4.782, -0.923, 5.497], [-6.381, 1.84, 5.497], [-1.584, -0.913, 5.496], [-3.188, 1.843, 5.497], [-4.796, 4.607, 5.496], [-4.78, -0.919, 7.458], [-3.196, 1.842, 7.458], [-6.379, 1.834, 7.458], [-4.811, 4.62, 7.467], [-1.6, 4.569, 7.468], [-1.567, -0.909, 7.468], [-6.379, -3.683, 7.514], [-3.191, 5.521, 8.006], [-3.183, 0.001, 8.062], [-6.382, -0.008, 8.062], [-4.791, 2.768, 8.062], [-1.618, 2.732, 8.131], [-7.938, 2.757, 8.131], [-4.8, -2.729, 8.132], [-3.194, 5.52, 9.984], [-3.145, -0.009, 9.998], [-6.412, -0.039, 9.998], [-4.805, 2.806, 9.997], [-1.65, 2.69, 10.149], [-4.821, -2.683, 10.15], [-7.89, 2.749, 10.15], [-1.559, -0.898, 10.615], [-1.597, 4.554, 10.617], [-4.829, 4.624, 10.62], [-6.381, -3.683, 10.765], [-3.316, 1.782, 10.776], [-4.777, -0.785, 10.778], [-6.268, 1.762, 10.778], [-3.192, 5.522, 12.273], [-4.786, 0.924, 12.791], [-7.261, 0.45, 13.6], [-3.954, 3.298, 13.603], [-3.149, -0.993, 13.602], [-6.378, -3.687, 13.606], [-2.44, 1.358, 14.898], [-6.338, 2.729, 14.9], [-5.578, -1.333, 14.9], [-3.188, 5.524, 15.063], [-0.786, -0.426, 16.333], [-1.578, 3.643, 16.33], [-4.029, -3.228, 16.331], [-4.788, 0.918, 16.36], [-3.198, 5.518, 17.783], [-6.393, 2.764, 17.75], [-2.397, 1.374, 17.751], [-5.594, -1.392, 17.744], [-7.179, 0.454, 19.152], [-3.993, 3.216, 19.156], [-6.384, -3.683, 19.169], [-3.198, -0.929, 19.152], [-3.184, 5.533, 20.575], [-6.4, 2.758, 20.558], [-2.394, 1.357, 20.56], [-5.584, -1.379, 20.539]]}, "structure_relaxed_in_r2scan": {"lattice_angstrom": [[-1.594, 8.284, 0.0], [-6.377, -5.523, 0.0], [-2.417, 2.271, 37.603]], "species": ["Bi", "Bi", "Bi", "Bi", "Rh", "Rh", "Rh", "Rh", "Bi", "Bi", "Bi", "Bi", "Rh", "N", "N", "N", "N", "N", "N", "N", "Ga", "Ga", "Ga", "Ga", "Ga", "Ga", "Ga", "N", "N", "N", "N", "N", "N", "N", "Ga", "Ga", "Ga", "Ga", "Ga", "Ga", "Ga", "N", "N", "N", "N", "N", "N", "N", "Ga", "Ga", "Ga", "Ga", "Ga", "Ga", "Ga", "N", "N", "N", "N", "N", "N", "N", "Ga", "Ga", "Ga", "Ga", "Ga", "Ga", "Ga", "N", "N", "N", "N", "N", "N", "N", "Ga", "Ga", "Ga", "Ga", "Ga", "Ga", "Ga", "N", "N", "N", "N", "N", "N", "N", "Ga", "Ga", "Ga", "Ga", "Ga", "Ga", "Ga", "N", "N", "N", "N", "N", "N", "N", "Ga", "Ga", "Ga", "Ga", "Ga", "Ga", "Ga", "N", "N", "N", "N", "N", "N", "N", "Ga", "Ga", "Ga", "Ga", "Ga", "Ga", "Ga", "N", "N", "N", "N", "N", "N", "N", "Ga", "Ga", "Ga", "Ga", "Ga", "Ga", "Ga", "Rh", "Rh", "Bi", "Bi", "Bi", "Bi", "Rh", "Rh", "Rh", "Rh", "Bi", "Bi", "Bi", "Bi", "Rh", "Rh", "Rh", "Rh", "Bi", "Bi", "Bi", "Bi", "Rh", "Rh", "Rh", "Rh"], "cartesian_positions_angstrom": [[-6.366, 0.011, -15.605], [-5.589, -4.135, -15.698], [-3.174, 2.76, -15.709], [-2.373, -1.355, -15.693], [-4.765, 4.629, -14.338], [-0.858, 3.083, -14.22], [-3.806, 0.52, -14.23], [-1.68, 7.485, -14.227], [-1.578, 0.91, -12.65], [-2.588, 5.245, -12.905], [-5.293, 2.411, -12.911], [-4.855, -2.144, -12.901], [-6.353, 0.011, -12.849], [-4.831, 2.74, -10.702], [-3.135, 5.489, -10.704], [-4.776, -2.707, -10.697], [-6.372, 0.001, -10.675], [-1.604, 2.688, -10.654], [-3.118, 0.02, -10.645], [-0.052, 0.048, -10.646], [-4.778, 4.603, -10.133], [-3.197, 1.832, -10.032], [-1.579, -0.927, -10.027], [-6.374, -3.671, -10.023], [-1.539, 4.528, -10.062], [-6.462, 1.836, -10.064], [-4.74, -0.842, -10.061], [-4.78, 4.603, -8.15], [-1.585, 4.592, -8.095], [-4.776, -0.91, -8.093], [-6.386, 1.84, -8.095], [-3.203, 1.851, -8.068], [-6.359, -3.672, -8.062], [-1.592, -0.94, -8.064], [-0.001, 0.0, -7.461], [-3.184, 0.002, -7.462], [-1.592, 2.758, -7.46], [-3.185, 5.504, -7.471], [-4.796, 2.77, -7.473], [-4.765, -2.752, -7.471], [-6.374, 0.0, -7.465], [-4.774, -2.758, -5.507], [-6.376, -0.0, -5.504], [-3.186, 0.001, -5.5], [-4.788, 2.766, -5.508], [-0.0, 0.0, -5.499], [-1.593, 2.76, -5.499], [-3.188, 5.514, -5.508], [-6.372, -3.68, -4.88], [-1.593, 4.6, -4.876], [-4.78, -0.919, -4.877], [-6.378, 1.841, -4.877], [-1.594, -0.924, -4.88], [-3.191, 1.843, -4.879], [-4.781, 4.602, -4.874], [-6.377, -3.682, -2.917], [-1.594, 4.602, -2.917], [-4.783, -0.92, -2.917], [-6.377, 1.841, -2.917], [-1.594, -0.92, -2.917], [-3.188, 1.841, -2.917], [-4.783, 4.602, -2.917], [-4.783, -2.761, -2.277], [-6.377, 0.0, -2.277], [-3.188, 0.0, -2.277], [-4.783, 2.761, -2.277], [0.0, 0.0, -2.277], [-1.594, 2.761, -2.277], [-3.188, 5.522, -2.277], [-4.783, -2.761, -0.32], [-6.377, 0.0, -0.32], [-3.188, 0.0, -0.32], [-4.783, 2.761, -0.32], [0.0, 0.0, -0.32], [-1.594, 2.761, -0.32], [-3.188, 5.522, -0.32], [-6.377, -3.682, 0.32], [-1.594, 4.602, 0.32], [-4.783, -0.92, 0.32], [-6.377, 1.841, 0.32], [-1.594, -0.92, 0.32], [-3.188, 1.841, 0.32], [-4.783, 4.602, 0.32], [-6.377, -3.682, 2.277], [-1.594, 4.602, 2.277], [-4.783, -0.92, 2.277], [-6.377, 1.841, 2.277], [-1.594, -0.92, 2.277], [-3.188, 1.841, 2.277], [-4.783, 4.602, 2.277], [-4.783, -2.761, 2.917], [-6.377, 0.0, 2.917], [-3.188, 0.0, 2.917], [-4.783, 2.761, 2.917], [0.0, 0.0, 2.917], [-1.594, 2.761, 2.917], [-3.188, 5.522, 2.917], [-4.794, -2.763, 4.874], [-6.381, -0.002, 4.876], [-3.187, -0.001, 4.876], [-4.784, 2.765, 4.876], [0.002, 0.009, 4.874], [-1.589, 2.754, 4.874], [-3.19, 5.522, 4.88], [-6.378, -3.682, 5.535], [-1.596, 4.588, 5.503], [-4.783, -0.924, 5.502], [-6.383, 1.841, 5.501], [-1.583, -0.914, 5.503], [-3.187, 1.844, 5.501], [-4.796, 4.61, 5.502], [-4.781, -0.919, 7.452], [-3.195, 1.844, 7.452], [-6.381, 1.836, 7.451], [-4.811, 4.626, 7.463], [-1.605, 4.57, 7.464], [-1.565, -0.91, 7.463], [-6.38, -3.681, 7.513], [-3.192, 5.523, 8.031], [-3.181, 0.001, 8.072], [-6.384, -0.01, 8.07], [-4.792, 2.77, 8.068], [-1.618, 2.732, 8.151], [-7.938, 2.758, 8.151], [-4.801, -2.729, 8.151], [-3.194, 5.525, 9.99], [-3.146, -0.001, 9.998], [-6.406, -0.039, 9.998], [-4.808, 2.802, 9.994], [-1.65, 2.695, 10.149], [-4.818, -2.684, 10.15], [-7.892, 2.751, 10.146], [-1.564, -0.892, 10.65], [-1.597, 4.562, 10.638], [-4.823, 4.618, 10.636], [-6.382, -3.683, 10.814], [-3.319, 1.788, 10.792], [-4.772, -0.786, 10.792], [-6.272, 1.762, 10.789], [-3.194, 5.523, 12.274], [-4.797, 0.919, 12.79], [-7.271, 0.464, 13.592], [-3.956, 3.306, 13.579], [-3.105, -0.954, 13.584], [-6.375, -3.666, 13.621], [-2.449, 1.398, 14.918], [-6.324, 2.732, 14.911], [-5.55, -1.284, 14.9], [-3.187, 5.558, 15.083], [-0.785, -0.416, 16.305], [-1.586, 3.656, 16.295], [-4.023, -3.233, 16.294], [-4.785, 0.928, 16.366], [-3.217, 5.477, 17.782], [-6.393, 2.754, 17.761], [-2.398, 1.368, 17.764], [-5.604, -1.429, 17.706], [-7.19, 0.435, 19.104], [-4.004, 3.192, 19.153], [-6.393, -3.701, 19.133], [-3.205, -0.948, 19.111], [-3.187, 5.531, 20.572], [-6.435, 2.718, 20.567], [-2.407, 1.31, 20.563], [-5.587, -1.387, 20.483]]}}, {"contact_face": "(10-10)", "contact_strains_percent": [2.9, -3.0], "area_angstrom2": 70.4, "formula": "Bi26Ga68N64Rh24", "electron_barrier_eV": 0.44, "hole_barrier_eV": 2.71, "interface_energy_J_per_m2": 1.61, "rough_electron_barrier_at_the_opposite_face_eV": 1.76, "k_mesh": [6, 2, 1], "largest_force_eV_per_angstrom": 0.095, "relaxation_settled": true, "thickest_mixed_layer_angstrom": 0.1, "contact_atoms": 50, "contact_atoms_over_3.6_angstrom_from_the_semiconductors": 36, "structure_from_the_learned_potential": {"lattice_angstrom": [[0.0, 5.523, 0.0], [-12.754, 0.0, 0.0], [-4.99, 2.737, 37.863]], "species": ["Bi", "Bi", "Bi", "Rh", "Rh", "Rh", "Rh", "Rh", "Ga", "Bi", "Bi", "Rh", "Ga", "Ga", "Ga", "N", "N", "N", "N", "N", "N", "N", "N", "Ga", "Ga", "Ga", "Ga", "Ga", "Ga", "Ga", "Ga", "N", "N", "N", "N", "N", "N", "N", "N", "Ga", "Ga", "Ga", "Ga", "Ga", "Ga", "Ga", "Ga", "N", "N", "N", "N", "N", "N", "N", "N", "Ga", "Ga", "Ga", "Ga", "Ga", "Ga", "Ga", "Ga", "N", "N", "N", "N", "N", "N", "N", "N", "Ga", "Ga", "Ga", "Ga", "Ga", "Ga", "Ga", "Ga", "N", "N", "N", "N", "N", "N", "N", "N", "Ga", "Ga", "Ga", "Ga", "Ga", "Ga", "Ga", "Ga", "N", "N", "N", "N", "N", "N", "N", "N", "Ga", "Ga", "Ga", "Ga", "Ga", "Ga", "Ga", "Ga", "N", "N", "N", "N", "N", "N", "N", "N", "Ga", "Ga", "Ga", "Ga", "Ga", "Ga", "Ga", "Ga", "N", "N", "Ga", "N", "N", "N", "N", "N", "N", "Ga", "Ga", "Ga", "Ga", "Ga", "Ga", "Ga", "Bi", "Bi", "Bi", "Bi", "Bi", "Bi", "Rh", "Rh", "Rh", "Rh", "Rh", "Rh", "Bi", "Bi", "Bi", "Bi", "Bi", "Bi", "Rh", "Rh", "Rh", "Rh", "Rh", "Rh", "Bi", "Bi", "Bi", "Bi", "Bi", "Bi", "Rh", "Rh", "Rh", "Rh", "Rh", "Rh", "Bi", "Bi", "Bi"], "cartesian_positions_angstrom": [[-9.254, 1.653, -12.906], [-0.964, 1.666, -12.926], [-5.076, 1.812, -13.043], [-3.064, 3.158, -11.784], [-7.027, 3.169, -11.74], [-11.603, 0.442, -11.803], [-6.917, 0.33, -11.714], [-3.198, 0.307, -11.738], [-5.003, 4.503, -10.445], [-8.929, 4.545, -10.247], [-1.088, 4.554, -10.537], [-9.411, 1.792, -10.228], [-11.829, 1.628, -9.781], [-3.173, 1.768, -9.9], [-6.834, 1.778, -9.827], [-12.682, 1.846, -8.103], [-6.39, 1.83, -8.014], [-1.566, 4.61, -8.159], [-3.176, 1.827, -8.048], [-9.562, 1.854, -8.047], [-4.821, 4.57, -8.294], [-11.15, 4.636, -8.024], [-8.037, 4.604, -8.073], [-6.395, 5.464, -7.508], [-9.616, 0.037, -7.399], [-3.208, 5.449, -7.538], [-12.721, 5.498, -7.445], [-4.796, 2.788, -7.483], [-1.53, 2.777, -7.503], [-11.101, 2.86, -7.404], [-8.018, 2.787, -7.403], [-9.557, 0.015, -5.452], [-11.156, 2.765, -5.464], [-6.367, -0.016, -5.54], [-7.965, 2.767, -5.472], [-3.2, -0.022, -5.563], [-4.776, 2.763, -5.534], [-0.019, 0.009, -5.49], [-1.586, 2.759, -5.545], [-11.164, 4.616, -4.862], [0.003, 1.844, -4.865], [-7.966, 4.612, -4.859], [-9.564, 1.849, -4.845], [-4.782, 4.597, -4.871], [-6.369, 1.83, -4.88], [-1.601, 4.599, -4.877], [-3.18, 1.828, -4.898], [-11.16, 4.602, -2.917], [0.0, 1.841, -2.917], [-7.971, 4.602, -2.917], [-9.565, 1.841, -2.917], [-4.783, 4.602, -2.917], [-6.377, 1.841, -2.917], [-1.594, 4.602, -2.917], [-3.188, 1.841, -2.917], [-9.565, 0.0, -2.277], [-11.16, 2.761, -2.277], [-6.377, 0.0, -2.277], [-7.971, 2.761, -2.277], [-3.188, 0.0, -2.277], [-4.783, 2.761, -2.277], [0.0, 0.0, -2.277], [-1.594, 2.761, -2.277], [-9.565, 0.0, -0.32], [-11.16, 2.761, -0.32], [-6.377, 0.0, -0.32], [-7.971, 2.761, -0.32], [-3.188, 0.0, -0.32], [-4.783, 2.761, -0.32], [0.0, 0.0, -0.32], [-1.594, 2.761, -0.32], [-11.16, 4.602, 0.32], [0.0, 1.841, 0.32], [-7.971, 4.602, 0.32], [-9.565, 1.841, 0.32], [-4.783, 4.602, 0.32], [-6.377, 1.841, 0.32], [-1.594, 4.602, 0.32], [-3.188, 1.841, 0.32], [-11.16, 4.602, 2.277], [0.0, 1.841, 2.277], [-7.971, 4.602, 2.277], [-9.565, 1.841, 2.277], [-4.783, 4.602, 2.277], [-6.377, 1.841, 2.277], [-1.594, 4.602, 2.277], [-3.188, 1.841, 2.277], [-9.565, 0.0, 2.917], [-11.16, 2.761, 2.917], [-6.377, 0.0, 2.917], [-7.971, 2.761, 2.917], [-3.188, 0.0, 2.917], [-4.783, 2.761, 2.917], [0.0, 0.0, 2.917], [-1.594, 2.761, 2.917], [-9.563, 0.0, 4.884], [-11.154, 2.76, 4.884], [-6.382, 0.0, 4.884], [-7.972, 2.759, 4.894], [-3.193, -0.002, 4.882], [-4.791, 2.76, 4.884], [0.001, -0.003, 4.882], [-1.596, 2.763, 4.884], [-11.154, 4.602, 5.492], [0.004, 1.841, 5.483], [-7.972, 4.602, 5.502], [-9.564, 1.836, 5.511], [-4.791, 4.602, 5.492], [-6.38, 1.836, 5.511], [-1.596, 4.607, 5.492], [-3.195, 1.842, 5.483], [-12.751, 1.841, 7.456], [-3.197, 1.841, 7.456], [-7.974, 4.602, 7.48], [-4.794, 4.602, 7.468], [-9.57, 1.828, 7.502], [-6.378, 1.828, 7.501], [-11.154, 4.603, 7.466], [-1.597, 4.613, 7.48], [-12.736, 0.009, 8.055], [-3.212, 0.009, 8.055], [-1.597, 2.751, 8.029], [-11.17, 2.77, 8.073], [-4.778, 2.769, 8.074], [-9.565, -0.021, 8.111], [-6.383, 5.501, 8.11], [-7.974, 2.77, 8.079], [-11.179, 2.776, 10.051], [-1.6, 2.765, 10.004], [-1.599, 4.605, 10.435], [-4.775, 2.774, 10.053], [-3.208, 0.008, 10.063], [-7.976, 2.778, 10.073], [-9.577, 5.477, 10.117], [-12.745, 0.007, 10.062], [-6.377, 5.478, 10.118], [-11.192, 4.583, 10.786], [-6.395, 1.833, 10.602], [-4.762, 4.583, 10.778], [-9.56, 1.833, 10.599], [-3.203, 1.851, 10.718], [0.004, 1.85, 10.715], [-7.978, 4.589, 10.857], [-10.442, 1.72, 13.132], [-1.599, 1.729, 13.042], [-5.513, 1.708, 13.139], [-7.97, 4.5, 13.936], [-3.81, 4.485, 13.895], [-12.134, 4.489, 13.896], [-10.101, 3.139, 15.334], [-10.064, 0.319, 15.337], [-5.84, 3.136, 15.333], [-5.89, 0.314, 15.348], [-1.597, 3.142, 15.292], [-1.613, 0.297, 15.282], [-12.256, 1.718, 16.48], [-3.696, 1.715, 16.5], [-7.972, 1.751, 16.473], [-1.605, 4.471, 17.725], [-5.837, 4.479, 17.758], [-10.1, 4.485, 17.749], [-3.716, 3.089, 18.941], [-7.959, 3.107, 18.926], [-12.245, 3.104, 18.918], [-3.709, 0.327, 18.945], [-7.973, 0.353, 18.899], [-12.241, 0.346, 18.912], [-1.6, 1.702, 20.14], [-5.837, 1.691, 20.089], [-10.105, 1.742, 20.04], [-3.704, 4.462, 21.374], [-7.956, 4.51, 21.312], [-12.256, 4.505, 21.324], [-5.859, 3.094, 22.461], [-10.106, 3.125, 22.444], [-1.579, 3.086, 22.533], [-5.824, 0.33, 22.554], [-10.103, 0.367, 22.414], [-1.613, 0.332, 22.634], [-3.747, 1.723, 23.766], [-7.979, 1.75, 23.635], [-12.188, 1.734, 23.694]]}, "structure_relaxed_in_r2scan": {"lattice_angstrom": [[0.0, 5.523, 0.0], [-12.754, 0.0, 0.0], [-4.853, 2.763, 37.839]], "species": ["Bi", "Bi", "Bi", "Rh", "Rh", "Rh", "Rh", "Rh", "Ga", "Bi", "Bi", "Rh", "Ga", "Ga", "Ga", "N", "N", "N", "N", "N", "N", "N", "N", "Ga", "Ga", "Ga", "Ga", "Ga", "Ga", "Ga", "Ga", "N", "N", "N", "N", "N", "N", "N", "N", "Ga", "Ga", "Ga", "Ga", "Ga", "Ga", "Ga", "Ga", "N", "N", "N", "N", "N", "N", "N", "N", "Ga", "Ga", "Ga", "Ga", "Ga", "Ga", "Ga", "Ga", "N", "N", "N", "N", "N", "N", "N", "N", "Ga", "Ga", "Ga", "Ga", "Ga", "Ga", "Ga", "Ga", "N", "N", "N", "N", "N", "N", "N", "N", "Ga", "Ga", "Ga", "Ga", "Ga", "Ga", "Ga", "Ga", "N", "N", "N", "N", "N", "N", "N", "N", "Ga", "Ga", "Ga", "Ga", "Ga", "Ga", "Ga", "Ga", "N", "N", "N", "N", "N", "N", "N", "N", "Ga", "Ga", "Ga", "Ga", "Ga", "Ga", "Ga", "Ga", "N", "N", "Ga", "N", "N", "N", "N", "N", "N", "Ga", "Ga", "Ga", "Ga", "Ga", "Ga", "Ga", "Bi", "Bi", "Bi", "Bi", "Bi", "Bi", "Rh", "Rh", "Rh", "Rh", "Rh", "Rh", "Bi", "Bi", "Bi", "Bi", "Bi", "Bi", "Rh", "Rh", "Rh", "Rh", "Rh", "Rh", "Bi", "Bi", "Bi", "Bi", "Bi", "Bi", "Rh", "Rh", "Rh", "Rh", "Rh", "Rh", "Bi", "Bi", "Bi"], "cartesian_positions_angstrom": [[-9.476, 1.625, -12.908], [-1.082, 1.698, -12.995], [-5.133, 1.641, -13.063], [-3.214, 3.151, -11.818], [-6.562, 3.419, -11.657], [-11.768, 0.481, -11.829], [-7.209, 0.49, -11.797], [-3.149, 0.296, -11.742], [-4.862, 4.561, -10.307], [-8.876, 4.458, -10.257], [-1.1, 4.468, -10.528], [-9.448, 1.744, -10.223], [-11.935, 1.731, -9.835], [-3.169, 1.764, -9.916], [-6.86, 1.888, -9.886], [-12.686, 1.844, -8.084], [-6.393, 1.832, -8.052], [-1.558, 4.606, -8.147], [-3.171, 1.834, -8.05], [-9.557, 1.84, -8.046], [-4.792, 4.594, -8.245], [-11.146, 4.614, -7.999], [-8.031, 4.586, -8.075], [-6.401, 5.474, -7.532], [-9.613, 0.021, -7.415], [-3.18, 5.463, -7.526], [-12.709, 5.494, -7.461], [-4.796, 2.784, -7.495], [-1.528, 2.78, -7.498], [-11.096, 2.834, -7.41], [-8.017, 2.77, -7.407], [-9.553, 0.009, -5.449], [-11.152, 2.757, -5.453], [-6.369, -0.013, -5.545], [-7.963, 2.762, -5.466], [-3.195, -0.017, -5.546], [-4.778, 2.762, -5.533], [-0.015, 0.006, -5.486], [-1.585, 2.76, -5.531], [-11.161, 4.61, -4.876], [0.004, 1.839, -4.872], [-7.964, 4.61, -4.87], [-9.563, 1.841, -4.852], [-4.784, 4.599, -4.885], [-6.368, 1.828, -4.888], [-1.596, 4.601, -4.883], [-3.18, 1.832, -4.904], [-11.16, 4.602, -2.917], [0.0, 1.841, -2.917], [-7.971, 4.602, -2.917], [-9.565, 1.841, -2.917], [-4.783, 4.602, -2.917], [-6.377, 1.841, -2.917], [-1.594, 4.602, -2.917], [-3.188, 1.841, -2.917], [-9.565, 0.0, -2.277], [-11.16, 2.761, -2.277], [-6.377, 0.0, -2.277], [-7.971, 2.761, -2.277], [-3.188, 0.0, -2.277], [-4.783, 2.761, -2.277], [0.0, 0.0, -2.277], [-1.594, 2.761, -2.277], [-9.565, 0.0, -0.32], [-11.16, 2.761, -0.32], [-6.377, 0.0, -0.32], [-7.971, 2.761, -0.32], [-3.188, 0.0, -0.32], [-4.783, 2.761, -0.32], [0.0, 0.0, -0.32], [-1.594, 2.761, -0.32], [-11.16, 4.602, 0.32], [0.0, 1.841, 0.32], [-7.971, 4.602, 0.32], [-9.565, 1.841, 0.32], [-4.783, 4.602, 0.32], [-6.377, 1.841, 0.32], [-1.594, 4.602, 0.32], [-3.188, 1.841, 0.32], [-11.16, 4.602, 2.277], [0.0, 1.841, 2.277], [-7.971, 4.602, 2.277], [-9.565, 1.841, 2.277], [-4.783, 4.602, 2.277], [-6.377, 1.841, 2.277], [-1.594, 4.602, 2.277], [-3.188, 1.841, 2.277], [-9.565, 0.0, 2.917], [-11.16, 2.761, 2.917], [-6.377, 0.0, 2.917], [-7.971, 2.761, 2.917], [-3.188, 0.0, 2.917], [-4.783, 2.761, 2.917], [0.0, 0.0, 2.917], [-1.594, 2.761, 2.917], [-9.561, 0.004, 4.877], [-11.152, 2.764, 4.876], [-6.382, 0.004, 4.876], [-7.971, 2.763, 4.886], [-3.193, 0.003, 4.873], [-4.791, 2.764, 4.876], [0.004, 0.003, 4.873], [-1.595, 2.768, 4.874], [-11.151, 4.606, 5.503], [0.006, 1.848, 5.492], [-7.972, 4.606, 5.517], [-9.563, 1.839, 5.525], [-4.792, 4.606, 5.503], [-6.38, 1.839, 5.525], [-1.595, 4.614, 5.498], [-3.195, 1.848, 5.493], [-12.748, 1.855, 7.445], [-3.196, 1.855, 7.445], [-7.972, 4.608, 7.476], [-4.793, 4.609, 7.457], [-9.568, 1.835, 7.493], [-6.376, 1.835, 7.493], [-11.15, 4.61, 7.457], [-1.595, 4.627, 7.459], [-12.73, 0.019, 8.07], [-3.213, 0.019, 8.07], [-1.595, 2.767, 8.048], [-11.165, 2.778, 8.105], [-4.779, 2.778, 8.105], [-9.564, -0.017, 8.145], [-6.38, 5.506, 8.144], [-7.972, 2.774, 8.11], [-11.171, 2.779, 10.057], [-1.596, 2.798, 9.998], [-1.595, 4.644, 10.464], [-4.774, 2.779, 10.058], [-3.208, 0.03, 10.038], [-7.973, 2.78, 10.073], [-9.576, 5.485, 10.116], [-12.736, 0.031, 10.039], [-6.369, 5.485, 10.115], [-11.202, 4.594, 10.841], [-6.392, 1.836, 10.649], [-4.743, 4.595, 10.839], [-9.554, 1.836, 10.648], [-3.194, 1.868, 10.733], [0.004, 1.869, 10.734], [-7.972, 4.596, 10.88], [-10.339, 1.634, 13.19], [-1.594, 1.629, 12.992], [-5.6, 1.64, 13.187], [-7.981, 4.441, 13.909], [-3.824, 4.448, 13.877], [-12.117, 4.455, 13.878], [-10.133, 3.122, 15.336], [-9.922, 0.295, 15.416], [-5.829, 3.126, 15.332], [-6.012, 0.291, 15.404], [-1.595, 3.081, 15.219], [-1.593, 0.267, 15.276], [-12.242, 1.682, 16.468], [-3.713, 1.667, 16.468], [-7.968, 1.821, 16.512], [-1.605, 4.409, 17.665], [-5.851, 4.452, 17.77], [-10.111, 4.439, 17.772], [-3.716, 3.064, 18.884], [-7.951, 3.087, 19.005], [-12.272, 3.074, 18.916], [-3.677, 0.304, 18.893], [-7.987, 0.341, 18.866], [-12.282, 0.315, 18.867], [-1.612, 1.67, 20.128], [-5.819, 1.664, 20.051], [-10.133, 1.68, 20.009], [-3.706, 4.446, 21.33], [-7.963, 4.556, 21.308], [-12.266, 4.524, 21.311], [-5.892, 3.104, 22.392], [-10.131, 3.108, 22.336], [-1.586, 3.1, 22.46], [-5.785, 0.356, 22.495], [-10.102, 0.36, 22.446], [-1.616, 0.338, 22.647], [-3.743, 1.752, 23.725], [-7.988, 1.767, 23.592], [-12.217, 1.734, 23.668]]}}], "notes_on_the_results": {"notes": ["the search could add or remove atoms at the chemical potentials given, as if from a reservoir, and the interface energy includes what that gained; had the two crystals been their only source, with pure elements left over, the same cells would give 1.84 J/m², or less if those elements reacted in turn"]}, "run_times": ["structure search with the learned potential PET-MAD, 2 runs (165 to 182 atoms): 687 to 857 s each on 16 vCPUs (AMD EPYC).", "r²SCAN relaxation in our DFT code, 2 runs (165 to 182 atoms): 150 to 596 s each on 16 vCPUs (AMD EPYC, Intel Xeon).", "r²SCAN single point in our DFT code (165 atoms): 928 s on 16 vCPUs (AMD EPYC).", "r²SCAN single point in our DFT code (182 atoms): 232 s on 16 vCPUs (Intel Xeon)."]}